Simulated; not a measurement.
{"formula": "Ag6PtF12", "space_group": "R-3", "property": "phonon spectrum", "method": {"name": "harmonic phonons by finite displacements in r²SCAN", "program": "The DFT code for the forces and phonopy 4.13 for the interpolation, with our own scripts for the force constants and sums", "known_error": "In our tests on crystals that r²SCAN makes magnetic metals, the highest optical frequency at Γ, without any longitudinal shift, was typically 4% from the measured one and at worst 19% (12 crystals), but it gave a stable ferromagnet (hcp Co) a large imaginary mode in two programs."}, "notes": ["The force constants are from frozen waves at 4 distinct wavevectors, on a superlattice that is at least 13 Å across. The softest waves were calculated again with more k-points.", "The electrons are smeared by 0.15 eV, which weakens any anomaly that comes from the Fermi surface.", "The sums over the modes are given whether or not the crystal survives to each temperature, and leave out anharmonicity, thermal expansion, the electrons' part and the spins' part.", "The k-points can move a metal's low modes far: in our tests a denser mesh raised one by half in one metal, and made a large imaginary one real in another.", "The spectrum is that of this magnetic state, and weak moments that the real metal lacks could hide an instability.", "An instability that the Fermi surface causes between the calculated wavevectors could be missed, as could a weak one to a uniform strain.", "The Debye temperature is that of a Debye spectrum with the same mean frequency, and can lie far from the usual one, which rests on the sound waves.", "The dispersion's lines are in the reciprocal axes of the conventional cell, and run from Γ up to the wave that doubles the primitive cell. A point with * is interpolated, which is least sure for the lowest branches, and can make a real mode imaginary.", "Wavevectors q are in the reciprocal axes of the conventional cell. After ≡ comes the shortest equivalent one.", "The values leave out spin–orbit coupling.", "The remaining notes are on the crystal's structure and ground state.", "Without a U, r²SCAN can turn an insulating oxide or halide with moments into a metal.", "r²SCAN can give a metal moments that are too large, or that the real one lacks, and can choose the wrong order."], "caution": "Some of these results are doubtful; see the notes after them.", "structure": {"cell": {"a": 10.058, "c": 9.688}, "sites": [["Ag", "18f", 0.0394, 0.2494, 0.6482], ["Pt", "3a", 0, 0, 0], ["F", "18f", 0.0198, 0.229, 0.3965], ["F", "18f", 0.0599, 0.1839, 0.8898]], "relaxed_in": "r²SCAN", "starting_structure": "a calculated one from the Alexandria database"}, "values": {"has_imaginary_modes": false, "highest_frequency_cm-1": 553, "optical_frequencies_at_gamma_cm-1": [52, 54, 57, 57, 59, 59, 71, 73, 73, 74, 74, 75, 90, 90, 93, 104, 108, 115, 115, 127, 127, 127, 127, 131, 159, 159, 173, 181, 188, 188, 203, 203, 203, 215, 215, 231, 231, 236, 247, 247, 265, 274, 274, 300, 300, 335, 335, 375, 535, 538, 538, 545, 551, 551], "frequencies_at_zone_boundary_cm-1": {"q = (1/2, 0, 1/2)": [26, 34, 35, 43, 48, 52, 59, 63, 64, 65, 69, 70, 74, 78, 81, 84, 85, 99, 105, 106, 115, 116, 122, 122, 127, 145, 146, 157, 163, 165, 179, 182, 193, 198, 199, 203, 208, 224, 225, 226, 235, 240, 251, 262, 274, 275, 290, 303, 345, 354, 364, 536, 538, 538, 547, 551, 552], "q = (0, 1/2, 1)": [33, 37, 40, 43, 45, 49, 51, 55, 61, 65, 72, 76, 79, 81, 84, 87, 92, 98, 99, 106, 108, 117, 126, 127, 133, 138, 155, 156, 159, 160, 181, 185, 192, 193, 194, 203, 209, 220, 226, 228, 228, 238, 252, 267, 274, 276, 298, 303, 344, 359, 362, 537, 537, 540, 549, 552, 553], "q = (0, 0, 3/2) ≡ (0, 1, 1/2)": [39, 39, 40, 44, 48, 48, 55, 55, 58, 64, 68, 68, 70, 70, 72, 101, 101, 102, 102, 103, 103, 124, 125, 125, 144, 144, 147, 155, 162, 162, 184, 184, 188, 191, 191, 197, 217, 217, 220, 226, 226, 238, 252, 274, 274, 277, 311, 311, 340, 340, 376, 537, 540, 540, 552, 552, 553]}, "dispersion_cm-1": {"(ζ, 0, 0)": {"ζ = 0": [0, 0, 0, 52, 54, 57, 57, 59, 59, 71, 73, 73, 74, 74, 75, 90, 90, 93, 104, 108, 115, 115, 127, 127, 127, 127, 131, 159, 159, 173, 181, 188, 188, 203, 203, 203, 215, 215, 231, 231, 236, 247, 247, 265, 274, 274, 300, 300, 335, 335, 375, 535, 538, 538, 545, 551, 551], "ζ = 3/4*": [32, 35, 36, 40, 49, 52, 55, 59, 62, 64, 68, 72, 76, 79, 84, 89, 95, 100, 101, 104, 110, 122, 124, 125, 134, 142, 150, 155, 159, 162, 181, 185, 190, 193, 195, 199, 212, 217, 225, 227, 231, 238, 251, 269, 274, 276, 300, 306, 343, 346, 372, 536, 539, 539, 550, 551, 552], "ζ = 3/2": [33, 37, 40, 43, 45, 49, 51, 55, 61, 65, 72, 76, 79, 81, 84, 87, 92, 98, 99, 106, 108, 117, 126, 127, 133, 138, 155, 156, 159, 160, 181, 185, 192, 193, 194, 203, 209, 220, 226, 228, 228, 238, 252, 267, 274, 276, 298, 303, 344, 359, 362, 537, 537, 540, 549, 552, 553]}, "(ζ, ζ, 0)": {"ζ = 0": [0, 0, 0, 52, 54, 57, 57, 59, 59, 71, 73, 73, 74, 74, 75, 90, 90, 93, 104, 108, 115, 115, 127, 127, 127, 127, 131, 159, 159, 173, 181, 188, 188, 203, 203, 203, 215, 215, 231, 231, 236, 247, 247, 265, 274, 274, 300, 300, 335, 335, 375, 535, 538, 538, 545, 551, 551], "ζ = 1/3*": [26, 27, 41, 43, 49, 53, 54, 59, 62, 66, 69, 72, 78, 80, 81, 89, 91, 98, 100, 103, 113, 119, 124, 126, 130, 137, 148, 156, 163, 166, 181, 187, 189, 196, 198, 204, 212, 216, 224, 228, 235, 238, 252, 265, 273, 275, 295, 300, 351, 354, 361, 537, 537, 539, 548, 551, 552], "ζ = 1/2": [33, 37, 40, 43, 45, 49, 51, 55, 61, 65, 72, 76, 79, 81, 84, 87, 92, 98, 99, 106, 108, 117, 126, 127, 133, 138, 155, 156, 159, 160, 181, 185, 192, 193, 194, 203, 209, 220, 226, 228, 228, 238, 252, 267, 274, 276, 298, 303, 344, 359, 362, 537, 537, 540, 549, 552, 553]}, "(0, 0, ζ)": {"ζ = 0": [0, 0, 0, 52, 54, 57, 57, 59, 59, 71, 73, 73, 74, 74, 75, 90, 90, 93, 104, 108, 115, 115, 127, 127, 127, 127, 131, 159, 159, 173, 181, 188, 188, 203, 203, 203, 215, 215, 231, 231, 236, 247, 247, 265, 274, 274, 300, 300, 335, 335, 375, 535, 538, 538, 545, 551, 551], "ζ = 3/4*": [27, 27, 40, 49, 49, 49, 58, 58, 62, 65, 65, 71, 78, 78, 82, 91, 98, 98, 102, 111, 111, 117, 121, 121, 137, 137, 145, 160, 160, 161, 180, 185, 185, 195, 200, 200, 214, 214, 226, 226, 234, 238, 250, 273, 273, 273, 305, 305, 339, 339, 376, 535, 539, 539, 549, 551, 551], "ζ = 3/2": [39, 39, 40, 44, 48, 48, 55, 55, 58, 64, 68, 68, 70, 70, 72, 101, 101, 102, 102, 103, 103, 124, 125, 125, 144, 144, 147, 155, 162, 162, 184, 184, 188, 191, 191, 197, 217, 217, 220, 226, 226, 238, 252, 274, 274, 277, 311, 311, 340, 340, 376, 537, 540, 540, 552, 552, 553]}}, "density_of_states": {"bin_width_cm-1": 40, "percent_of_modes": [5, 20, 14, 11, 12, 12, 7, 4, 4, 2, 0, 0, 0, 11]}, "mean_frequency_cm-1": 197, "mean_frequency_by_element_cm-1": {"Ag": 101, "Pt": 186, "F": 245}, "debye_temperature_of_the_mean_frequency_K": 378, "widest_gap_cm-1": 159, "branch_groups": [{"branches": 30, "range_cm-1": [0, 173], "kinetic_energy_percent": {"Ag": 54, "F": 39}}, {"branches": 13, "range_cm-1": [179, 253], "kinetic_energy_percent": {"F": 94}}, {"branches": 3, "range_cm-1": [262, 277], "kinetic_energy_percent": {"F": 81}}, {"branches": 2, "range_cm-1": [290, 311], "kinetic_energy_percent": {"F": 79, "Ag": 21}}, {"branches": 3, "range_cm-1": [335, 376], "kinetic_energy_percent": {"F": 83, "Ag": 17}}, {"branches": 6, "range_cm-1": [535, 553], "kinetic_energy_percent": {"F": 90}}], "zero_point_energy_meV_per_atom": 36.6, "vibrational_free_energy_meV_per_atom": {"50 K": 36, "100 K": 31, "200 K": 10, "298 K": -21, "600 K": -158, "1000 K": -397}, "vibrational_entropy_J_per_K_mol_atoms": {"50 K": 5.5, "100 K": 13.5, "200 K": 25.9, "298 K": 34.6, "600 K": 51.0, "1000 K": 63.6}, "isochoric_heat_capacity_J_per_K_mol_atoms": {"50 K": 8.4, "100 K": 14.9, "200 K": 20.5, "298 K": 22.5, "600 K": 24.3, "1000 K": 24.7}, "isochoric_specific_heat_at_298_K_J_per_g_K": 0.4, "mean_on_site_force_constant_N_per_m": {"Ag": 96, "Pt": 807, "F": 92}, "rms_displacement_along_one_axis_at_298_K_Å": {"Ag": 0.14, "Pt": 0.112, "F": 0.171}, "rms_displacement_along_one_axis_at_0_K_Å": {"Ag": 0.047, "Pt": 0.034, "F": 0.075}, "rms_displacement_by_axis_at_298_K_Å": {"Ag": {"c": 0.134, "perpendicular to c": 0.143}, "Pt": {"c": 0.106, "perpendicular to c": 0.115}, "F": {"c": 0.17, "perpendicular to c": 0.171}}}, "ground_state": {"method": "r²SCAN", "program": "dft", "energy_above_hull_meV_per_atom": 0, "magnetic_order": "ferromagnetic"}, "notes_on_the_results": {"notes": ["The zone's boundary is listed only where a wave doubles the cell. The softest mode there has 56% of its kinetic energy on Ag, 23% on F and 21% on Pt, and moves the atoms mostly perpendicular to c. F moves furthest.", "It's calculated as a metal, without LO–TO splitting, so if the real crystal has a gap, the top of each band of modes may be too low.", "The forces are those of its calculated ferromagnetic order at 0 K.", "The remaining notes are on the crystal's structure and ground state.", "The ground state's Fermi level lies about 0.3 eV below a gap of about 1.5 eV, with 2 holes between them for every 19 atoms."]}, "run_times": {"this_property": ["r²SCAN single point, 153 runs (spin-polarised): from 22 s (19 atoms, 160 k-points) to 6.5 min (38 atoms, 216 k-points) on 16 vCPUs (AMD EPYC), summing to 7.9 h.", "phonopy, phonon spectrum and thermal properties from given force constants (19 atoms): 2 s on 4 vCPUs (AMD EPYC).", "phonopy, phonon density of states from given force constants (19 atoms): 2 s on 4 vCPUs (AMD EPYC).", "phonopy, phonon dispersion from given force constants (19 atoms): 2 s on 4 vCPUs (AMD EPYC).", "Together these used 126 vCPU-hours."]}}